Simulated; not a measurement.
{"formula": "CsScNpS5", "space_group": "Cmcm", "property": "refractive index and optical absorption", "method": {"name": "r²SCAN+rVV10 by independent particles, moved to HSE06's gap, without excitons, local fields, phonons or spin–orbit coupling", "program": "dft", "known_error": "We have no test on magnets, and in our tests on 54 other crystals with direct gaps over 1.2 eV, it missed the refractive index measured below the gap by 3% on average."}, "notes": ["Spin–orbit coupling, which is left out, splits a partly filled f shell, and may change the gap and this spectrum markedly.", "The onsets share the error of HSE06's gap. We have no test on such magnets, and in our tests on four magnetic dioxides of actinides HSE06 missed the measured gap by 0.3 eV on average.", "The remaining notes are on the crystal's structure and ground state.", "A partly filled 5f shell has several states in r²SCAN, and a calculation can end in one that is up to 0.1 eV per atom above the lowest, with another gap and another ranking of the magnetic orders.", "The ground state's moments on neptunium are the spins alone, without the orbital moments that spin–orbit coupling brings. The real moments on neptunium, and their order, may be quite different, or they may vanish.", "r²SCAN puts the filled 5f levels of neptunium too high and the empty ones too low, so the real gap may be much wider than r²SCAN's.", "r²SCAN+rVV10 can choose the wrong magnetic order, or give one to a crystal that really has none."], "caution": "Some of these results are doubtful; see the notes after them.", "structure": {"cell": {"a": 3.9, "b": 20.799, "c": 10.072}, "sites": [["Cs", "4c", 0, 0.1622, 0.25], ["Sc", "4a", 0, 0, 0], ["Np", "4c", 0, 0.3841, 0.25], ["S", "4c", 0, 0.9779, 0.25], ["S", "8f", 0, 0.1985, 0.6467], ["S", "8f", 0, 0.4177, 0.5145]], "relaxed_in": "r²SCAN+rVV10", "starting_structure": "a guess, made by putting other elements into another crystal's structure, and relaxing or resizing it with learned potentials"}, "values": {"refractive_index_at_long_wavelengths": 2.4, "electronic_permittivity": 5.77, "refractive_index_at_589_nm": 2.69, "refractive_index_at_589_nm_by_polarisation": {"along a": 2.69, "along b": 2.48, "along c": 2.88}, "birefringence_at_long_wavelengths": 0.161, "birefringence_at_589_nm": 0.398, "abbe_number": null, "onset_of_direct_absorption_at_1_per_μm_eV": 2.01, "onset_above_band_gap_eV": 0.36, "onset_of_direct_absorption_at_10_per_μm_eV": 2.87, "direct_absorption_at_589_nm_per_μm": 1.3, "efficiency_of_an_ideal_solar_cell_0.5_μm_thick_by_direct_absorption_percent": 17.9}, "ground_state": {"method": "r²SCAN+rVV10", "program": "dft", "energy_above_hull_meV_per_atom": 0, "magnetic_order": "ferromagnetic", "kind_of_order_is_decided_in_this_method": false}, "notes_on_the_results": {"notes": ["Every transition is moved up by 1.24 eV, which makes the least direct gap 1.88 eV, as in HSE06. The band gap in HSE06 is 1.65 eV, and without phonons nothing is absorbed between the two.", "The transition across r²SCAN+rVV10's least direct gap, at Γ, is weak: its Kane energy 2|p|²/m is 0.07 eV, as a mean over polarisations (0.22 along a, 0.00 along b and 0.00 along c). The first transition at that point whose mean Kane energy is 1 eV or more lies 1.39 eV higher.", "Some polarisation reaches 1 per μm at 1.90 eV, and at 2.37 eV all of them do, a spread of 0.46 eV. By axis, it is first reached at 1.90 eV along a, 2.37 eV along b and 2.11 eV along c.", "Up to 9 eV, the mean ε₂, smoothed by 0.1 eV, has peaks of 2.3 at 3.2 eV, 5.6 at 6.7 eV and 8.4 at 8.7 eV.", "Light of 589 nm lies above the direct gap, so the index there is the real part of a complex one, which we haven't tested and which can change fast with the wavelength. The mean index rises by 0.0068 from 656 to 486 nm, for an Abbe number of 249.1, which doesn't count, since the crystal absorbs at or near those wavelengths.", "Sunlight (AM1.5G) offers 24.0 mA/cm² above the band gap of 1.65 eV, of which a film 500 nm thick on a mirror, with no reflection at its front, absorbs 14.5 by direct transitions. With only the radiative loss of a perfect absorber with that gap, a film's efficiency would be 17.9%. That is as uncertain as the absorption near the edge.", "The shift exceeds the gap that it corrects, so the strength of the absorption near the edge is uncertain. Where that absorption is strong, the index is uncertain too, even at long wavelengths. In a magnet one shift for all transitions is crude, and those within an ion's own shell, which colour many such crystals, are missing. Local fields, which are strong in a molecule or a molecular ion, would lower the index most along its bonds, and can halve the birefringence. With Np, spin–orbit coupling could lower the edge by anything from almost nothing to about 1.2 eV, and no value from this spectrum is corrected for that. If p, d or f levels of Np form a band edge, spin–orbit coupling mixes them, which can brighten a weak or forbidden transition, though not one that parity forbids, and can shrink the spread between polarisations. r²SCAN+rVV10 misplaces the f levels of Np, so the transitions from or to them are unreliable.", "The remaining notes are on the crystal's structure and ground state.", "The magnetic order is undecided, since the lowest states are too close to rank with confidence."]}, "run_times": {"this_property": ["HSE06 single point with band energies, 2 runs (16 atoms, 20 k-points, bands at 5 k-points, spin-polarised): 4.0 to 7.4 min each on 16 vCPUs (Intel Xeon).", "PBEsol+U single point, 2 runs (16 atoms, 10 k-points, spin-polarised): 24 to 26 s each on 4 vCPUs (Intel Xeon).", "PBEsol+U search for the lowest filling of the orbitals (16 atoms, 10 k-points, spin-polarised, light settings): 2.4 min on 4 vCPUs (Intel Xeon).", "r²SCAN+rVV10 single point with independent-particle optics, 2 runs (16 atoms, 120 k-points, spin-polarised): 65 s (1 k-point for the optics, 59 empty bands) and 9.8 min (109 empty bands, k·p interpolation between the k-points) on 16 vCPUs.", "Together these used 6.2 vCPU-hours."]}}